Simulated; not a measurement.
{"formula": "Pt2Al3", "space_group": "P-3m1", "property": "phonon-limited electrical resistivity", "method": {"name": "Harmonic phonons and their coupling to the electrons by linear response in r²SCAN, without spin–orbit coupling, and then the Boltzmann equation, whose result our own script scales to the converged plasma energy", "program": "dft", "known_error": "In our tests it gave 0.35 to 1.6 times the measured resistivities of 37 compounds, and typically 0.85 times."}, "notes": ["The mesh of phonons stands for a supercell 13 Å wide. The electrons' smearing of 0.4 eV, with which the phonons were calculated, can hide a weak charge-density wave. For the sums over the Fermi surface, the phonons and their coupling were interpolated onto a much denser mesh.", "The resistivity that is given without an axis is the inverse of the conductivity's mean over directions, the mean free path is a mean too, and the plasma energy a root mean square.", "Spin–orbit coupling is left out, which may matter with Pt.", "In our tests on 20 superconductors, λ in r²SCAN was typically 1.5 times the value inferred from experiment."], "caution": "Some of these results are doubtful; see the notes after them.", "values": {"resistivity_300K_microohm_cm": 6.0, "resistivity_by_axis_300K_microohm_cm": {"a": 5.1, "c": 9.3}, "resistivity_rise_300K_percent_per_K": 0.39, "resistivity_77K_microohm_cm": 0.77, "resistivity_of_8nm_wire_along_best_of_three_axes_300K_microohm_cm": 20, "current_weighted_mean_free_path_300K_nm": 31, "drude_lifetime_300K_fs": 26, "electronic_thermal_conductivity_by_wiedemann_franz_300K_W_per_m_K": 120, "plasma_energy_eV": 5.5, "plasma_energy_by_axis_eV": {"a": 6.1, "c": 4.3}, "root_mean_square_fermi_speed_1e6_m_per_s": 1.06, "states_of_both_spins_at_fermi_level_per_eV_per_atom": 0.17, "electron_phonon_coupling_lambda": 0.17, "transport_electron_phonon_coupling": 0.17, "phonon_energy_below_which_half_of_the_transport_coupling_lies_meV": 19, "phonon_energy_below_which_half_of_the_resistivity_at_77K_lies_meV": 13}, "structure": {"cell": {"a": 4.211, "c": 5.189}, "sites": [["Pt", "2d", "1/3", "2/3", 0.1662], ["Al", "1a", 0, 0, 0], ["Al", "2d", "1/3", "2/3", 0.647]], "relaxed_in": "r²SCAN", "starting_structure": "a calculated one from the Materials Project"}, "ground_state": {"method": "r²SCAN", "program": "dft", "energy_above_hull_meV_per_atom": 0, "magnetic_order": "none"}, "notes_on_the_results": {"notes": ["In μΩ cm, the resistivity is 1207 times the transport coupling, λ_tr, over the square of the plasma energy in eV, times 0.91 for how fully 300 K excites the phonons, and times 0.99 for the rest: the current favours the states that scatter least, and the bands change within kT of the Fermi level. The rise with temperature and the value at 77 K are by Ziman's formula, which at 77 K lay 10 to 80% above the full Boltzmann equation in our tests.", "The wire is a square one along a, the best of three directions at right angles, whose walls scatter every electron diffusely. Wires in other directions may differ: in our two tests on cubic metals, they gave up to 7% more in NiAl, and about twice as much in ReO₃.", "The mean free path isn't scaled to the converged plasma energy, and its convergence with the mesh for the Fermi surface wasn't checked. With an eighth of the points on the mesh for the Fermi surface, the resistivity comes out within 1%, and the wire's differs by under 1%. The full mesh's density of states is within 3% of the converged one. The phonons' own mesh wasn't refined. At q = (0.5, 0, 0) and q = (0.5, 0, 0.5) in the reciprocal axes of the cell that is given, where a distortion would double the primitive cell, the phonons are merely interpolated, so an instability there could be missed.", "The remaining notes are on the crystal's structure and ground state.", "Learned potentials relaxed some other structures of this formula and put them higher, and DFT didn't calculate them, so one may still be lower."]}, "run_times": {"this_property": ["r²SCAN single point, 2 runs (5 atoms): 4 s (144 k-points) and 9 s (1,152 k-points) on 4 vCPUs (Intel Xeon).", "r²SCAN relaxation (5 atoms, 525 k-points, 4 steps): 9 s on 4 vCPUs (Intel Xeon).", "r²SCAN DFPT electron–phonon coupling with its ground state, Boltzmann resistivity and Eliashberg equations (5 atoms, 486 k-points, 18-point q-mesh, 9,216-point fine k- and q-mesh): 21 min on 16 vCPUs (Intel Xeon).", "Together these used 5.6 vCPU-hours."]}}